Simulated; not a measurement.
{"formula": "Li6H5F", "space_group": "C2/m", "property": "band gap", "method": {"name": "HSE06, without phonons or spin–orbit coupling, but for the values that name the coupling", "program": "dft"}, "notes": ["HSE06's band edges were sought on its k-mesh, at points where the ground state's bands lie at or near their edges, and where its own levels pointed to a narrower gap. So a place that symmetry doesn't fix is usually taken from those bands, and is only rough.", "Coordinates of k are in the reciprocal axes of the conventional cell."], "structure": {"cell": {"a": 4.913, "b": 8.507, "c": 4.913, "beta": 109.49}, "sites": [["Li", "4i", 0.2521, 0, 0.7471], ["Li", "8j", 0.2483, 0.3348, 0.7496], ["H", "2a", 0, 0, 0], ["H", "4g", 0, 0.3327, 0], ["H", "4h", 0, 0.1666, 0.5], ["F", "2d", 0, 0.5, 0.5]], "relaxed_in": "r²SCAN", "starting_structure": "a calculated one from the Alexandria database"}, "values": {"band_gap_eV": 4.96, "gap_type": "indirect", "valence_top_at": "near k = (0.35, 0, 0.35)", "conduction_bottom_at": "zone-boundary point k = (0, 1, 0)", "least_direct_gap_eV": 5.11, "least_direct_gap_at": "near k = (0, 0.75, 0)", "band_gap_with_spin_orbit_eV": 4.96}, "ground_state": {"method": "r²SCAN", "program": "dft", "energy_above_hull_meV_per_atom": 11, "band_gap_eV": 4.55, "magnetic_order": "none"}, "notes_on_the_results": {"notes": ["Spin–orbit coupling doesn't change the gap in r²SCAN on this structure, and so is taken not to change HSE06's."], "on_the_method": {"known_error": "In our tests on ten ionic halides to which it gave 4 to 6 eV, HSE06 was 1.1 to 2.6 eV narrower than the measured band gap."}}, "run_times": {"this_property": ["HSE06 single point with band energies (12 atoms, 63 k-points, bands at 6 k-points): 5 s on 16 vCPUs (Intel Xeon).", "r²SCAN+SOC single point with band energies (12 atoms, 96 k-points, with a search for the band edges over many further k-points): 5 s on 16 vCPUs (Intel Xeon).", "Together these used 2.7 vCPU-minutes.", "Of these, the runs added for a study of the band edges with spin–orbit coupling (methods run: r²SCAN+SOC) used 80 vCPU-seconds.", "A calculation may also rest on runs that weren't added for it."]}}